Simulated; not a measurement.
{"film": "amorphous InGaZnO₄ (cooled at 3 K/ps)", "defect": "one H in an oxygen vacancy", "method": "Plane-wave PAW DFT in VASP 6.6.1, with the potentials In_d, Ga_d_GW, Zn, O and H, at 450 eV, in a periodic amorphous cell of about 72 metal atoms, made self-consistent at the one k-point (¼, ¼, ¼). Each run begins with a rough one in PBEsol, which in a charged cell gives a BRMIX warning, as it starts from neutral atoms. Every run is a single point at a structure that r²SCAN relaxed in our DFT code, in a cell that a learned potential had quenched. A defect's structure is a minimum from a search about one site. It needn't be the lowest there, nor its charge the stable one. The cell has one defect for about 100 O, and a uniform background cancels any charge. Its O are matched to the perfect film's by the least movement, which also names any vacant site, and a distance from the defect is from the nearest of that site and its H. r²SCAN and LAK are meta-GGAs, and HSE06 is a screened hybrid. A quadrupole coupling, as NMR sees it, is C_Q = eQV_zz/h, where V_zz is the largest principal value in size of the electric field gradient at the nucleus, with the atoms at rest and no spin. η is that tensor's asymmetry, from 0 to 1, and near 1 the sign of C_Q means little. Q is 2.85783 for ²H, −25.58 for ¹⁷O, 772 for ¹¹⁵In, 107 for ⁷¹Ga and 122 for ⁶⁷Zn, in mb (Pyykkö, Mol. Phys. 116, 1328, 2018), the last good to 8%. The cores are frozen, so their polarisation is left out. The atoms described are any H, any hydroxyl's O, the nearest metal to any H on metal and, where electrons are trapped, the nearby metal or pair of metals whose spheres gain most s electrons in r²SCAN. Beside an H, those must also match the metals that hold the electrons in our DFT code. If that leaves no O or no metal, the most changed one is added, which is that within 4 Å whose 1s level the defect moves most, up or down. In, Ga and Zn count as bonded to O within 2.65, 2.35 and 2.5 Å, and to H within 2.45, 2.2 and 2.25, and H to O within 1.3.", "film's_making": "The film is modelled by 8 cubic, periodic and stoichiometric cells of 168 atoms, with no surface and no hydrogen of their own. A learned potential cooled each from a melt, at 3 K/ps from 1,900 to 700 K, at no pressure. r²SCAN relaxed the cells to zero pressure, though a cube keeps a shear stress of about 1 GPa, and aged them: it put a vacancy (neutral, and +2) or a proton at each O, or a hydride beside each metal atom, relaxed, undid that and relaxed again, and kept any form that was over 0.04 eV lower with no O–O or metal–metal bond. A wider search can still find lower ones. A sputtered or ALD film isn't made so, and its structure may differ.", "known_errors": "Against PySCF's r²SCAN with all electrons in 11 small molecules, the gradients at In, Ga and Zn were on average 10 to 12% too small with the usual potentials, and 2 to 4% with semicore ones, which free the next s and p shells. With either they were about 4% too small at O, and 3% too large at H. In four cells of amorphous InGaZnO₄, semicore potentials raised In's by 10%, Ga's by 9% and Zn's by 4%. No value here is corrected for that. In five defects' cells with the usual potentials, a cutoff of 600 eV or four k-points moved an element's in r²SCAN by under 1% on average. No larger cell was tried, and no second code has repeated a film.", "lab_check": "Against seven measured couplings of Zn, Ga and O in crystalline oxides and hydroxides, r²SCAN's median miss was 20%, which misses our bar of 15%, LAK's 20% and HSE06's 18%. r²SCAN's were 20 to 26% too small at three Ga, 43% at the one Zn, and up to 17% too large at three O. With semicore potentials, which we tried afterwards, its median miss was 18%. We found none at In or H, or in a film.", "series": "Quadrupole couplings: single H atoms in oxygen vacancies in amorphous InGaZnO₄ (cooled at 3 K/ps)", "cell": {"name": "cell 8, site 93", "atoms_with_no_defect": "In24 Ga24 Zn24 O96", "side_Å": 12.8, "film's_density_g/cm³": 5.88}, "charge": "+1", "hydrogen_is": "H on metal", "metals_about_the_vacant_site_in_the_perfect_film": "In2GaZn", "atoms_within_4_Å_of_the_defect_or_described_below,_by_their_numbers_in_this_cell,_xyz_in_Å": "the vacant site: -0.26 -0.32 0.17; H 167: 0.00 0.00 0.00; Ga 41: 1.03 -0.81 1.05; Zn 61: -0.33 1.70 0.29; In 15: -2.12 -0.95 1.11; O 139: -0.18 -1.31 2.28; O 122: -1.85 -1.79 -0.78; In 5: -0.32 -1.46 -2.15; O 123: 1.73 -0.74 -1.95; O 153: 1.27 2.39 -0.67; O 144: 2.51 0.26 1.37; Zn 51: 1.47 1.16 -2.19; O 107: -0.43 0.98 -2.73; O 163: 0.62 2.21 1.86; O 161: 2.01 -2.24 0.57; O 82: -1.85 2.44 -0.48; O 106: -1.97 0.67 2.59; Ga 40: 2.52 2.04 0.76; O 114: -3.86 0.14 0.67; Ga 45: -1.76 2.21 -2.36; O 87: -2.57 -2.34 2.57; Zn 67: -0.96 2.30 3.07", "nuclei": [{"nucleus": "²H of atom 167", "is": "an H on metal", "neighbours_(and_how_many_O_each_metal_has)": "Ga at 1.68 Å (3 O), Zn at 1.76 Å (3 O); nearest O at 2.63 and 2.69 Å", "C_Q_MHz": {"r²SCAN": 0.05, "LAK": 0.051, "HSE06": 0.052}, "η": {"r²SCAN": 0.52, "LAK": 0.52, "HSE06": 0.52}}, {"nucleus": "¹⁷O of atom 139", "is": "the most changed O within 4 Å", "neighbours_(and_how_many_O_each_metal_has)": "Ga at 1.79 Å (3 O), In at 2.11 Å (5 O), In at 2.29 Å (5 O)", "from_the_defect_Å": 2.33, "in_the_perfect_film": "Ga at 1.78 Å (4 O), In at 2.04 Å (6 O)", "moved_from_there_Å": 0.99, "in_the_perfect_film_in_r²SCAN": {"C_Q_MHz": -4.27, "η": 0.89}, "C_Q_MHz": {"r²SCAN": -4.1, "LAK": -3.82, "HSE06": -4.33}, "η": {"r²SCAN": 0.97, "LAK": 0.99, "HSE06": 0.95}}, {"nucleus": "⁷¹Ga of atom 41", "is": "the nearest metal to an H on metal", "neighbours": "O at 1.79, 1.80 and 1.85 Å; H at 1.68 Å; nearest metal Zn at 2.96 Å", "from_the_defect_Å": 1.64, "in_the_perfect_film": "O at 1.78, 1.82, 1.85 and 1.89 Å; nearest metal Zn at 3.01 Å", "moved_from_there_Å": 0.32, "in_the_perfect_film_in_r²SCAN": {"C_Q_MHz": 16.2, "η": 0.83}, "C_Q_MHz": {"r²SCAN": 21.8, "LAK": 21.7, "HSE06": 22.9}, "η": {"r²SCAN": 0.82, "LAK": 0.82, "HSE06": 0.81}}], "other_atoms_within_4_Å": {"columns": "the atom (and its neighbours), its distance from the defect in Å, C_Q in MHz in the perfect film in r²SCAN, the same here in r²SCAN, LAK and HSE06, and η here in r²SCAN", "rows": ["Zn 61 (3 O and 1 H, was 4 O) 1.76 21.4 -29.7 -29.9 -31.1 0.27", "In 15 (5 O) 2.18 151 212 211 224 0.64", "O 122 (In2Zn) 2.37 5.16 6.44 5.91 6.76 0.46", "In 5 (5 O, was 6 O) 2.58 -244 -263 -260 -279 0.08", "O 123 (InGaZn) 2.71 5.49 5.14 4.90 5.29 0.82", "O 153 (Ga2Zn2) 2.79 2.84 2.72 2.66 2.78 0.62", "O 144 (InGa2Zn) 2.87 -2.03 1.95 1.81 2.08 0.84", "Zn 51 (4 O) 2.88 16.4 16.8 17.1 17.0 0.52", "O 107 (InGaZn2) 2.93 -4.30 -3.77 -3.58 -3.92 0.46", "O 163 (InGaZn2) 2.96 2.34 2.03 1.87 2.16 0.24", "O 161 (InGa2) 3.00 4.45 4.77 4.47 4.97 0.25", "O 82 (GaZn3) 3.09 2.43 2.72 2.52 2.84 0.41", "O 106 (In2Zn2) 3.13 -1.79 -1.49 -1.44 -1.54 0.33", "Ga 40 (5 O) 3.33 12.6 12.3 12.3 12.8 0.60", "O 114 (InGaZn) 3.66 2.99 3.55 3.34 3.70 0.92", "Ga 45 (4 O) 3.68 -18.9 -18.1 -18.2 -18.9 0.27", "O 87 (InGaZn, was In2GaZn) 3.89 3.89 4.49 4.21 4.66 0.29", "Zn 67 (4 O) 3.95 -16.7 -18.0 -18.3 -18.9 0.31"]}, "run_times": ["r²SCAN ground state, with core levels and field gradients, in VASP, 2 runs (168 atoms): 799 to 853 s each on 16 vCPUs (AMD EPYC).", "LAK ground state, with core levels and field gradients, in VASP (168 atoms): 1,078 s on 16 vCPUs (AMD EPYC).", "HSE06 ground state, with core levels and field gradients, in VASP (168 atoms): 4,287 s on 16 vCPUs (Intel Xeon)."]}